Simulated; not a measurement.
{"formula": "La3Cu4", "space_group": "Cmcm", "property": "Bader charges", "method": {"name": "r²SCAN, with Bader's analysis of the density", "program": "our DFT code", "known_error": "In our tests on over 100 crystals, our DFT code's and VASP's mean charges of an element differed by 0.01 e in the median, and by about 0.3 e at most, in perchlorates, where our DFT code's match a calculation with all the electrons."}, "notes": ["Sites are numbered by element in the order of the structure's list, and are given only where an element's atoms differ by 0.05 e or more.", "A Bader charge is not an oxidation state: in a salt it's usually smaller, and in an alloy it also counts how the atoms share the space.", "Our own script averages the atoms' charges, and gives any maximum of the density on a bond between two like atoms of a non-metal or metalloid to those atoms.", "Electrons between the atoms, as in an electride, count as an atom's unless the density has a maximum there."], "values": {"mean_charges_e": {"La": 1.08, "Cu": -0.81}, "charges_of_unlike_sites_e": {"La1": 1.15, "La2": 1.04, "Cu1": -0.76, "Cu2": -1.07, "Cu3": -0.7}, "mean_basin_volumes_Å3": {"La": 25.0, "Cu": 19.7}}, "structure": {"cell": {"a": 4.471, "b": 10.416, "c": 13.198}, "sites": [["La", "4c", 0, 0.0185, 0.25], ["La", "8f", 0, 0.2659, 0.5996], ["Cu", "4a", 0, 0, 0], ["Cu", "4c", 0, 0.3207, 0.25], ["Cu", "8f", 0, 0.4448, 0.0838]], "relaxed_in": "r²SCAN", "starting_structure": "a calculated one from the Alexandria database"}, "ground_state": {"method": "r²SCAN", "program": "our DFT code", "energy_above_hull_meV_per_atom": 38, "magnetic_order": "none"}, "run_times": {"this_property": ["Our DFT code, r²SCAN single point with Bader charges (14 atoms, 324 k-points): 30 s on 16 vCPUs (AMD EPYC)."]}}